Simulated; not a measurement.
{"formula": "Rb3La2InS6", "space_group": "C2/m", "property": "effective masses", "method": {"name": "r²SCAN+rVV10 without spin–orbit coupling or phonons, as the bare bands' conductivity masses, averaged over each edge's carriers at 300 K", "program": "The DFT code and BoltzTraP2 26.3.1", "known_error": "In our tests against HSE06 with spin–orbit coupling, r²SCAN's mean masses were 8% off for the electrons of 12 semiconductors and 13% off for the holes of nine, which were mostly too light."}, "notes": ["A carrier's mass is the harmonic mean over directions.", "The distance to the next band is the least at one k-point, among the states within 0.1 eV of the edge.", "Spin–orbit coupling on its heavy atoms can change the masses markedly.", "Coordinates of k are in the reciprocal axes of the conventional cell.", "The remaining notes are on the crystal's structure and ground state.", "The gap in r²SCAN+rVV10 is typically 20 to 30% too narrow, by our tests."], "structure": {"cell": {"a": 7.208, "b": 12.489, "c": 8.013, "beta": 107.53}, "sites": [["Rb", "2a", 0, 0, 0], ["Rb", "4g", 0, 0.3308, 0], ["La", "4h", 0, 0.1663, 0.5], ["In", "2d", 0, 0.5, 0.5], ["S", "4i", 0.2525, 0, 0.6983], ["S", "8j", 0.2227, 0.3431, 0.6971]], "relaxed_in": "r²SCAN+rVV10", "starting_structure": "a calculated one from the Alexandria database"}, "values": {"electron_mass_mₑ": 0.87, "electron_masses_by_direction_mₑ": {"along b": 0.58, "along a": 0.59, "normal to the ab plane": 44}, "electron_density_of_states_mass_mₑ": 2.7, "effective_density_of_conduction_states_at_300_K_per_cm3": 1.1e+20, "conduction_bottom_at": "near k = (0.33, 1, −0.4)", "distance_to_the_next_conduction_band_eV": 0.83, "hole_mass_mₑ": 2.9, "hole_masses_by_direction_mₑ": {"at 4° from a": 2.2, "along b": 2.4, "at 4° from the normal to the ab plane": 5.3}, "hole_density_of_states_mass_mₑ": 3.8, "effective_density_of_valence_states_at_300_K_per_cm3": 1.8e+20, "valence_top_at": "Γ", "distance_to_the_next_valence_band_eV": 0.0}, "ground_state": {"method": "r²SCAN+rVV10", "program": "dft", "energy_above_hull_meV_per_atom": 63, "magnetic_order": "none"}, "run_times": {"this_property": ["r²SCAN+rVV10 single point with band energies, 5 runs (12 atoms, 30 k-points): from 9 s (bands at 55 k-points) to 29 s (bands at 320 k-points) on 16 vCPUs (Intel Xeon), summing to 1.8 min.", "r²SCAN+rVV10 single point with band energies, 2 runs (12 atoms, 30 k-points): 13 s (bands at 1 k-point) and 21 s (bands at 12 k-points) on 4 vCPUs (Intel Xeon).", "BoltzTraP2, band interpolation and Boltzmann transport (12 atoms, 8 bands, 583 irreducible k-points): 34 s on 4 vCPUs (AMD EPYC).", "Together these used 33 vCPU-minutes."]}}